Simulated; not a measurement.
{"formula": "Y2NiGe2", "space_group": "C2/m", "property": "orbital make-up of the electronic states", "method": {"name": "r²SCAN, with Löwdin's projections of the states", "program": "our DFT code", "known_error": "In our tests on 61 crystals, our DFT code and VASP agreed within 0.05 eV on a centre and 1 point on a share nine times in ten, but another choice of orbitals often changes a share by 10 to 60% of itself, and typically moves a centre by 0.1 eV, or by 0.3 for an early metal's d and 0.7 for a metal's p."}, "notes": ["Our DFT code projects the states on free atoms' orbitals, made orthogonal by Löwdin's method, and our own script averages over energy, so counts and shares are approximate.", "A shell's centre is the mean energy of the middle 80% of its filled states, over all its element's atoms, and its marks are the means around their 10% and 90% points. Its count includes its share of the bonds, so a formally empty shell has one too.", "Energies are from the Fermi level, and states are counted down to −12 eV, or −17 for Y 4d, Ge 4s and Ge 4p. A shell may have gaps between its marks, so its centre is a mean and needn't be a level. Weight in a distant band can pull a mark far out, and the centre too.", "Densities of states are of both spins, and are converged to about 5%, except beside narrow peaks and in dips. Those at the Fermi level are averaged over about 0.1 eV, so beside a steep edge they take in its tail.", "The rest of the states lies in shells that aren't named, such as most elements' outer s, or in no orbital, as between the atoms. Most metals' empty p shells aren't projected on, so their neighbours' counts and shares take in part of that weight.", "The d shell of Y is wide enough to take in part of the neighbours' states, so its weight in the filled states and at the Fermi level can be too high.", "The remaining notes are on the crystal's structure and ground state.", "r²SCAN can give a metal moments that are too large, or that the real one lacks, and can choose the wrong order."], "caution": "The crystal's structure or ground state is in some doubt; see the notes after the results.", "structure": {"cell": {"a": 10.424, "b": 4.209, "c": 10.205, "beta": 118.22}, "sites": [["Y", "4i", 0.0079, 0, 0.3313], ["Y", "4i", 0.188, 0, 0.1063], ["Ni", "4i", 0.2742, 0, 0.6482], ["Ge", "4i", 0.3459, 0, 0.4366], ["Ge", "4i", 0.4884, 0, 0.1235]], "relaxed_in": "r²SCAN", "starting_structure": "a calculated one from the Open Quantum Materials Database"}, "values": {"filled_shells": {"Y 4d": {"electrons_per_atom": 2.1, "centre_eV": -2.3, "lower_mark_eV": -7.3, "upper_mark_eV": -0.3}, "Ni 3d": {"electrons_per_atom": 8.9, "centre_eV": -1.9, "lower_mark_eV": -3.0, "upper_mark_eV": -0.9}, "Ge 4s": {"electrons_per_atom": 1.4, "centre_eV": -8.85, "lower_mark_eV": -10.2, "upper_mark_eV": -5.6}, "Ge 4p": {"electrons_per_atom": 3.1, "centre_eV": -2.78, "lower_mark_eV": -5.1, "upper_mark_eV": -0.9}}, "states_at_the_fermi_level_per_eV_per_atom": 0.49, "mean_states_per_eV_per_atom_in_ranges_from_the_fermi_level": {"−1.5 to 0 eV": 0.77, "−0.3 to 0 eV": 0.65, "0 to 0.3 eV": 0.38, "0 to 1.5 eV": 0.46}, "shares_at_the_fermi_level_percent": {"Y 4d": 53, "Ni 3d": 22, "Ge 4p": 18, "Ge 4s": 1, "the rest": 6}, "states_at_the_fermi_level_per_eV_per_atom_of_its_element": {"Y 4d": 0.65, "Ni 3d": 0.54, "Ge 4s": 0.015, "Ge 4p": 0.23}}, "ground_state": {"method": "r²SCAN", "program": "our DFT code", "energy_above_hull_meV_per_atom": 10, "magnetic_order": "ferromagnetic", "kind_of_order_is_decided_in_this_method": false}, "notes_on_the_results": {"notes": ["Within 1.5 eV of the Fermi level the density of states, per eV and atom and averaged over about 0.1 eV, is highest (1.44) at the lower end of that range. Within 1.5 eV of the Fermi level it is lowest (0.36) at +0.20 eV.", "The remaining notes are on the crystal's structure and ground state.", "The magnetic order is undecided, since the lowest states are too close to rank with confidence."]}, "run_times": {"this_property": ["Our DFT code, r²SCAN single point with density of states (10 atoms, 9×9×9 k-mesh, 17×17×17 k-mesh for the density of states, spin-polarised): 4.6 min on 16 vCPUs (AMD EPYC)."]}}